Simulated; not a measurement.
{"material": "amorphous In₆₉Sn₁₉W₇Mg₅ oxide", "nominal_atomic_percent": {"In": 25.79, "Mg": 1.87, "O": 62.62, "Sn": 7.1, "W": 2.62}, "how_its_cells_were_made": "The learned potential PET-MAD-S 1.6 cooled 6 melts of about 101 atoms (starting temperature 3200 to 3500 K) at 73 to 670 K/ps, with its pressure corrected to DFT's, to 45% of their starting temperature, and then to 300 K in a few ps. VASP, in r²SCAN+rVV10 without spin, then relaxed each glass's atoms and volume at 0 K. Springs kept the hot anions from pairing. So fast a quench leaves more disorder than a real glass has, and the composition may really crystallise or unmix.", "cells": 6, "density": {"method": "The volume that VASP's r²SCAN+rVV10 gave after the learned potential's quench.", "known_error": "It was 4% from the measured density (root mean square) in 45 oxide glasses and dense films.", "g_per_cm3": 6.64}, "thermal_conductivity": {"method": "Calculated by the harmonic theory of Allen and Feldman, in r²SCAN+rVV10 without spin, by our plane-wave PAW DFT code. That relaxed each cell's atoms again at its volume, to 0.003 eV/Å, and found its force constants by perturbation theory, at 500 eV and Γ. They were interpolated to 4×4×4 wavevectors, with the long-ranged forces of the Born charges. A mode's diffusivity sums its couplings to the others by the heat flux, and we gave that sum's delta function a Gaussian's standard deviation of 1 meV, which is four spacings of the lower half of the modes. The modes have Bose–Einstein statistics, and the structure is frozen at every temperature. Anharmonicity, the long free paths of sound waves, any electrons' heat and a film's interfaces are left out.", "known_error": "It usually reads low, and it failed its check on films. For about 55 bulk oxide glasses at room temperature, it gave a median 0.8 of the measured value, and 0.65 to 1.1 for eight in ten. About a quarter of those were measured as diffusivities, which we multiplied by our own heat capacities. For 19 oxide and nitride films the median was 0.8 too, but that range was 0.5 to 1.6, and it predicted the changes between one laboratory's films no better than assuming none. In–Zn and In–Ga–Zn oxides read 0.45 to 0.75, and no oxide of Hf or Zr could be checked. Other temperatures are nearly unchecked, and the cold values can be much lower still, as Si₃N₄'s was at 100 K.", "numerical_tests": "In tests on three to fourteen oxide cells each, other k-points, a higher cutoff or HSE06 moved the value at 300 K by under 2%. Twice the atoms moved Al₂O₃'s by 2%, and SiO₂'s by −1 ± 8%. VASP's force constants, with our own sum, agreed within 3% in two cells.", "cautions": ["Some of these results are doubtful; see the notes after them."], "at_300_k_w_per_m_k": 0.733, "its_standard_error_over_the_cells": 0.01, "by_cell_at_300_k_w_per_m_k": {"1": 0.766, "2": 0.696, "3": 0.704, "4": 0.732, "5": 0.758, "6": 0.742}, "thermal_diffusivity_at_300_k_mm2_per_s": 0.304, "by_temperature_w_per_m_k": {"100 K": 0.413, "150 K": 0.539, "200 K": 0.628, "250 K": 0.69, "300 K": 0.733, "400 K": 0.785, "500 K": 0.814, "600 K": 0.83}, "notes_on_the_results": {"cautions": ["In cell 4, the Bragg reflections are near or over our limit for a glass, so there may be some crystalline order."]}}, "minimum_thermal_conductivity": {"method": "Cahill and Pohl's formula, for comparison, with the speeds of sound from Voigt's averages of VASP's r²SCAN+rVV10 elastic constants. For those a learned potential proposed how the ions follow a strain.", "known_error": "For about 75 oxides and nitrides, the value at 300 K was a median 1.0 times the measured one, and 0.7 to 1.6 for eight in ten. Such cells' Young's moduli average about a fifth under the measured ones, so the speeds are probably a tenth low.", "longitudinal_and_transverse_speeds_km_per_s": [4.8, 2.4], "at_300_k_w_per_m_k": 0.86, "at_high_temperature_w_per_m_k": 0.95}, "thermodynamics": {"method": "Our harmonic sums over the same r²SCAN+rVV10 modes of our DFT code, at constant volume.", "known_error": "They weren't checked against measurements. They leave out anharmonicity, expansion, the glass transition and the configurational entropy.", "heat_capacity_j_per_g_k": {"100 K": 0.163, "150 K": 0.236, "200 K": 0.292, "250 K": 0.333, "300 K": 0.363, "400 K": 0.401, "500 K": 0.422, "600 K": 0.435}, "vibrational_entropy_at_300_k_j_per_k_and_mole_of_atoms": 21.7, "zero_point_energy_mev_per_atom": 63.7}, "vibrations": {"method": "Our sums over the same harmonic r²SCAN+rVV10 modes and Allen–Feldman diffusivities of our DFT code, with the cells pooled. A participation ratio is 1 where all atoms share a mode's energy equally.", "known_error": "They weren't checked against measurements. In four cells of various glasses, VASP's wavenumbers agreed within about 5 cm⁻¹ (root mean square). So small a cell describes the lowest band poorly, and overstates a localised mode's participation ratio.", "columns": ["per cent of the modes", "their mean diffusivity in mm²/s", "per cent of the conductivity at 300 K", "their mean participation ratio at Γ", "per cent of the infrared intensity at Γ, by the Born charges of every cell"], "by_wavenumber_per_cm": {"0 to 50": [2.3, 0.754, 7.2, 0.22, 0.3], "50 to 100": [9.3, 0.459, 18.0, 0.26, 1.1], "100 to 150": [11.4, 0.397, 18.5, 0.32, 2.6], "150 to 200": [9.8, 0.351, 13.7, 0.36, 3.7], "200 to 250": [8.7, 0.26, 8.7, 0.36, 5.4], "250 to 300": [6.8, 0.19, 4.8, 0.34, 6.1], "300 to 350": [6.8, 0.191, 4.5, 0.29, 10.5], "350 to 400": [6.4, 0.223, 4.7, 0.27, 11.3], "400 to 450": [6.5, 0.243, 4.8, 0.26, 14.4], "450 to 500": [6.4, 0.262, 4.7, 0.26, 12.4], "500 to 550": [6.0, 0.256, 4.0, 0.25, 9.2], "550 to 600": [5.5, 0.226, 2.9, 0.21, 6.1], "600 to 650": [4.9, 0.189, 2.0, 0.18, 5.5], "650 to 700": [4.2, 0.143, 1.1, 0.14, 3.8], "700 to 750": [2.5, 0.08, 0.3, 0.08, 2.5], "750 to 800": [1.0, 0.075, 0.1, 0.05, 2.0], "800 to 850": [0.5, 0.042, 0.0, 0.04, 1.1], "850 to 900": [0.4, 0.043, 0.0, 0.03, 1.2], "900 to 950": [0.3, 0.022, 0.0, 0.03, 0.6], "950 to 1000": [0.3, 0.006, 0.0, 0.02, 0.3]}}, "dielectric_response": {"method": "Perturbation theory in r²SCAN+rVV10 by our DFT code, on a shifted 2×2×2 mesh, with the ions' part from the harmonic modes at Γ. One soft mode can dominate that part in a cell, so these are medians over every cell.", "known_error": "These weren't themselves checked against measurements. In 356 oxide cells both constants were a median 2% above those of a method in VASP, whose static constant erred by about 25% against measured oxides. That one was 1.6 to 1.8 times too high for five of nine films with much La or Zr, and only 0.4 to 0.6 of the four highest measured constants, those of Nb₂O₅, SrTa₂O₆, LaLuO₃ and a bismuth borate.", "electronic_dielectric_constant": 4.31, "static_dielectric_constant": 14.9, "mean_born_charges_e": {"In": 3.31, "Mg": 2.14, "O": -2.11, "Sn": 3.95, "W": 5.64}}, "notes_on_the_results": {"remarks": ["3 of the 6 melts showed Bragg peaks at first, and ended amorphous only when cooled again, faster."]}, "run_times": ["r²SCAN+rVV10 relaxation, perturbation theory with a field and Allen–Feldman sums in our DFT code, 6 runs (98 to 102 atoms): 593 to 862 s each on 16 vCPUs (AMD EPYC)."]}